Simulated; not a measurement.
{"material": "amorphous Dy₀.₇Mg₀.₃O₁.₃₅ on GaN", "family": "amorphous insulators on GaN and silicon carbide", "design": {"channel": "GaN", "host": "Dy", "guest": "Mg", "share": 0.3, "nitrogen": 0}, "what": "one periodic stack of amorphous Dy₀.₇Mg₀.₃O₁.₃₅ and GaN(0001), with two interfaces", "formula": "Dy32Ga120Mg14H18N120O71", "method": "Quenched from the melt with the learned potential PET-MAD, and partly relaxed in r²SCAN (our DFT code) with the channel's inner planes held. The barriers use this stack's line-up, HSE06 edges for the channel, and dielectric-dependent PBE0 edges for the vibrating glass. The channel is two mirrored halves, whose backs are capped with hydrogen and face each other across a gap.", "check_against_measurements": {"summary": "Barriers for holes were compared with 18 photoemission values from three groups, mostly of simple oxides on GaN. A change of insulator within one group's values was 0.63 eV off, against 1.03 eV for predicting no change, but among the metal oxides alone it was hardly better than predicting no change. Barriers for electrons failed the same check (1.6 eV off, no better than no change), and oxynitrides, the interface's own dipole and the other properties are unchecked.", "properties": {"barrier for holes": {"bar": "missed, with an error in a change of 0.63 eV, where 0.5 was allowed and predicting no change gives 1.03", "least_change_taken_as_resolved": "0.65 eV"}}, "failed": {"barrier for electrons": "an error in a change of 1.63 eV, against a bar of 0.50 and 1.60 for predicting no change"}}, "known_limit": "Against 12 measured cases on GaN and SiC, ten of this method's conduction edges were within about 0.8 eV, as often high as low. MgO's was about 3 eV too low, and that of an oxide of Al and Ti 1.5 eV too high. So a change in the barrier for electrons between insulators was no better than predicting none. Where our DFT code holds a lanthanide's 4f shell in the core, it uses pslibrary's PAW files with an added f projector. That projector was set by agreement with VASP, so a repeat in VASP isn't wholly independent.", "caveats": ["The learned potential treated Dy as Y. DFT has Dy with its 4f shell in the core, so the edges leave out any 4f levels.", "By our own rule, a cell is partly crystallised if its cations' strongest Bragg peak is over half a perfect crystal's. Glassy ones have 0.15 to 0.4 of it, and some lie between.", "The hybrid's gaps of these glasses can miss those of real films by about 2 eV either way. Silica's is 9.9 eV against a measured 8.9 (Afanas'ev and Stesmans, 2000), and MgO's barriers on GaN are 2.3 eV for holes and 0.1 for electrons, against a measured 1.2 and 2.8 (Supardan and colleagues, 2019)."], "quench_ps": 13.8, "partly_crystallised": false, "strongest_bragg_peak_of_the_cations": 0.249, "barriers_ev": {"electrons": 1.253, "holes": 1.171}, "r2scan_gap_at_one_k_point_ev": 1.956, "largest_force_left_ev_angstrom": 0.071, "structure_from_learned_potential": {"lattice_angstrom": [[9.567, 5.524, 0.0], [-9.567, 5.524, 0.0], [0.0, 0.0, 45.512]], "sites_fractional": [["Ga", 0.0033, 0.4978, 0.6162], ["Ga", 0.1679, 0.8297, 0.608], ["Ga", 0.0036, 0.9994, 0.6191], ["Ga", 0.1691, 0.3313, 0.6151], ["Ga", 0.3392, 0.6663, 0.6172], ["Ga", 0.3333, 0.1649, 0.6182], ["Ga", 0.4963, 0.492, 0.6155], ["Ga", 0.6676, 0.8305, 0.6191], ["Ga", 0.4999, 0.9921, 0.6186], ["Ga", 0.669, 0.3349, 0.6162], ["Ga", 0.8347, 0.6637, 0.6177], ["Ga", 0.8396, 0.1668, 0.6204], ["N", 0.1708, 0.6643, 0.6016], ["N", 0.3362, 0.9976, 0.6028], ["N", 0.1676, 0.1618, 0.6024], ["N", 0.3345, 0.4999, 0.6016], ["N", 0.5036, 0.8317, 0.6026], ["N", 0.5, 0.327, 0.6017], ["N", 0.6684, 0.6636, 0.6034], ["N", 0.8355, 0.9982, 0.6046], ["N", 0.6685, 0.1632, 0.6049], ["N", 0.8371, 0.5007, 0.6024], ["N", 0.0002, 0.8314, 0.6031], ["N", 0.9988, 0.3301, 0.6022], ["Ga", 0.1673, 0.6641, 0.5584], ["Ga", 0.3365, 0.0025, 0.5591], ["Ga", 0.1668, 0.1656, 0.5598], ["Ga", 0.3335, 0.5, 0.5592], ["Ga", 0.5008, 0.8332, 0.5599], ["Ga", 0.5, 0.3325, 0.5594], ["Ga", 0.6666, 0.6666, 0.5602], ["Ga", 0.8331, 0.0, 0.561], ["Ga", 0.6677, 0.166, 0.5609], ["Ga", 0.8336, 0.5001, 0.5596], ["Ga", 0.9976, 0.8334, 0.559], ["Ga", 0.9989, 0.3317, 0.5597], ["N", 0.0, 0.5, 0.5454], ["N", 0.1667, 0.8333, 0.5454], ["N", 0.0, 0.0, 0.5454], ["N", 0.1667, 0.3333, 0.5454], ["N", 0.3333, 0.6667, 0.5454], ["N", 0.3333, 0.1667, 0.5454], ["N", 0.5, 0.5, 0.5454], ["N", 0.6667, 0.8333, 0.5454], ["N", 0.5, 0.0, 0.5454], ["N", 0.6667, 0.3333, 0.5454], ["N", 0.8333, 0.6667, 0.5454], ["N", 0.8333, 0.1667, 0.5454], ["Ga", 0.0, 0.5, 0.5024], ["Ga", 0.1667, 0.8333, 0.5024], ["Ga", 0.0, 0.0, 0.5024], ["Ga", 0.1667, 0.3333, 0.5024], ["Ga", 0.3333, 0.6667, 0.5024], ["Ga", 0.3333, 0.1667, 0.5024], ["Ga", 0.5, 0.5, 0.5024], ["Ga", 0.6667, 0.8333, 0.5024], ["Ga", 0.5, 0.0, 0.5024], ["Ga", 0.6667, 0.3333, 0.5024], ["Ga", 0.8333, 0.6667, 0.5024], ["Ga", 0.8333, 0.1667, 0.5024], ["N", 0.1667, 0.6667, 0.4883], ["N", 0.3333, 1.0, 0.4883], ["N", 0.1667, 0.1667, 0.4883], ["N", 0.3333, 0.5, 0.4883], ["N", 0.5, 0.8333, 0.4883], ["N", 0.5, 0.3333, 0.4883], ["N", 0.6667, 0.6667, 0.4883], ["N", 0.8333, 1.0, 0.4883], ["N", 0.6667, 0.1667, 0.4883], ["N", 0.8333, 0.5, 0.4883], ["N", 0.0, 0.8333, 0.4883], ["N", 1.0, 0.3333, 0.4883], ["Ga", 0.1667, 0.6667, 0.4453], ["Ga", 0.3333, 1.0, 0.4453], ["Ga", 0.1667, 0.1667, 0.4453], ["Ga", 0.3333, 0.5, 0.4453], ["Ga", 0.5, 0.8333, 0.4453], ["Ga", 0.5, 0.3333, 0.4453], ["Ga", 0.6667, 0.6667, 0.4453], ["Ga", 0.8333, 1.0, 0.4453], ["Ga", 0.6667, 0.1667, 0.4453], ["Ga", 0.8333, 0.5, 0.4453], ["Ga", 0.0, 0.8333, 0.4453], ["Ga", 1.0, 0.3333, 0.4453], ["N", 0.0, 0.5, 0.4312], ["N", 0.1667, 0.8333, 0.4312], ["N", 0.0, 0.0, 0.4312], ["N", 0.1667, 0.3333, 0.4312], ["N", 0.3333, 0.6667, 0.4312], ["N", 0.3333, 0.1667, 0.4312], ["N", 0.5, 0.5, 0.4312], ["N", 0.6667, 0.8333, 0.4312], ["N", 0.5, 0.0, 0.4312], ["N", 0.6667, 0.3333, 0.4312], ["N", 0.8333, 0.6667, 0.4312], ["N", 0.8333, 0.1667, 0.4312], ["Ga", 0.0, 0.5, 0.3882], ["Ga", 0.1667, 0.8333, 0.3882], ["Ga", 0.0, 0.0, 0.3882], ["Ga", 0.1667, 0.3333, 0.3882], ["Ga", 0.3333, 0.6667, 0.3882], ["Ga", 0.3333, 0.1667, 0.3882], ["Ga", 0.5, 0.5, 0.3882], ["Ga", 0.6667, 0.8333, 0.3882], ["Ga", 0.5, 0.0, 0.3882], ["Ga", 0.6667, 0.3333, 0.3882], ["Ga", 0.8333, 0.6667, 0.3882], ["Ga", 0.8333, 0.1667, 0.3882], ["N", 0.1667, 0.6667, 0.3742], ["N", 0.3333, 1.0, 0.3742], ["N", 0.1667, 0.1667, 0.3742], ["N", 0.3333, 0.5, 0.3742], ["N", 0.5, 0.8333, 0.3742], ["N", 0.5, 0.3333, 0.3742], ["N", 0.6667, 0.6667, 0.3742], ["N", 0.8333, 1.0, 0.3742], ["N", 0.6667, 0.1667, 0.3742], ["N", 0.8333, 0.5, 0.3742], ["N", 0.0, 0.8333, 0.3742], ["N", 1.0, 0.3333, 0.3742], ["H", 0.3333, 1.0, 0.3518], ["H", 0.1667, 0.1667, 0.3518], ["H", 0.3333, 0.5, 0.3518], ["H", 0.5, 0.8333, 0.3518], ["H", 0.6667, 0.6667, 0.3518], ["H", 0.6667, 0.1667, 0.3518], ["H", 0.8333, 0.5, 0.3518], ["H", 0.0, 0.8333, 0.3518], ["H", 1.0, 0.3333, 0.3518], ["Ga", 0.001, 0.5022, 0.0013], ["Ga", 0.1694, 0.838, 0.001], ["Ga", 0.0019, 0.0013, 0.0004], ["Ga", 0.17, 0.3365, 0.0019], ["Ga", 0.342, 0.6718, 0.0013], ["Ga", 0.3382, 0.171, 0.0012], ["Ga", 0.5047, 0.5052, 0.001], ["Ga", 0.6715, 0.8389, 0.0005], ["Ga", 0.5054, 0.0055, 0.0008], ["Ga", 0.6741, 0.3376, 0.9996], ["Ga", 0.8388, 0.6699, 0.9994], ["Ga", 0.8343, 0.1673, 0.9999], ["N", 0.1713, 0.6697, 0.0137], ["N", 0.3371, 0.0035, 0.0144], ["N", 0.1697, 0.1685, 0.0144], ["N", 0.3376, 0.5032, 0.0149], ["N", 0.5054, 0.839, 0.0148], ["N", 0.5062, 0.338, 0.0138], ["N", 0.6722, 0.6714, 0.0138], ["N", 0.8371, 0.0036, 0.0146], ["N", 0.6708, 0.1712, 0.0145], ["N", 0.8363, 0.504, 0.0145], ["N", 0.0024, 0.8354, 0.0145], ["N", 0.0013, 0.3349, 0.0143], ["Ga", 0.1673, 0.6671, 0.057], ["Ga", 0.334, 0.0004, 0.0573], ["Ga", 0.1668, 0.1664, 0.0573], ["Ga", 0.3341, 0.5005, 0.0576], ["Ga", 0.501, 0.8343, 0.0574], ["Ga", 0.5013, 0.334, 0.057], ["Ga", 0.6679, 0.6675, 0.0569], ["Ga", 0.8339, 0.0006, 0.0572], ["Ga", 0.6674, 0.1675, 0.0571], ["Ga", 0.8333, 0.5005, 0.0572], ["Ga", 0.9999, 0.8334, 0.0572], ["Ga", 0.9996, 0.3331, 0.0572], ["N", 0.0, 0.5, 0.0711], ["N", 0.1667, 0.8333, 0.0711], ["N", 0.0, 0.0, 0.0711], ["N", 0.1667, 0.3333, 0.0711], ["N", 0.3333, 0.6667, 0.0711], ["N", 0.3333, 0.1667, 0.0711], ["N", 0.5, 0.5, 0.0711], ["N", 0.6667, 0.8333, 0.0711], ["N", 0.5, 0.0, 0.0711], ["N", 0.6667, 0.3333, 0.0711], ["N", 0.8333, 0.6667, 0.0711], ["N", 0.8333, 0.1667, 0.0711], ["Ga", 0.0, 0.5, 0.1141], ["Ga", 0.1667, 0.8333, 0.1141], ["Ga", 0.0, 0.0, 0.1141], ["Ga", 0.1667, 0.3333, 0.1141], ["Ga", 0.3333, 0.6667, 0.1141], ["Ga", 0.3333, 0.1667, 0.1141], ["Ga", 0.5, 0.5, 0.1141], ["Ga", 0.6667, 0.8333, 0.1141], ["Ga", 0.5, 0.0, 0.1141], ["Ga", 0.6667, 0.3333, 0.1141], ["Ga", 0.8333, 0.6667, 0.1141], ["Ga", 0.8333, 0.1667, 0.1141], ["N", 0.1667, 0.6667, 0.1282], ["N", 0.3333, 1.0, 0.1282], ["N", 0.1667, 0.1667, 0.1282], ["N", 0.3333, 0.5, 0.1282], ["N", 0.5, 0.8333, 0.1282], ["N", 0.5, 0.3333, 0.1282], ["N", 0.6667, 0.6667, 0.1282], ["N", 0.8333, 1.0, 0.1282], ["N", 0.6667, 0.1667, 0.1282], ["N", 0.8333, 0.5, 0.1282], ["N", 0.0, 0.8333, 0.1282], ["N", 1.0, 0.3333, 0.1282], ["Ga", 0.1667, 0.6667, 0.1712], ["Ga", 0.3333, 1.0, 0.1712], ["Ga", 0.1667, 0.1667, 0.1712], ["Ga", 0.3333, 0.5, 0.1712], ["Ga", 0.5, 0.8333, 0.1712], ["Ga", 0.5, 0.3333, 0.1712], ["Ga", 0.6667, 0.6667, 0.1712], ["Ga", 0.8333, 1.0, 0.1712], ["Ga", 0.6667, 0.1667, 0.1712], ["Ga", 0.8333, 0.5, 0.1712], ["Ga", 0.0, 0.8333, 0.1712], ["Ga", 1.0, 0.3333, 0.1712], ["N", 0.0, 0.5, 0.1853], ["N", 0.1667, 0.8333, 0.1853], ["N", 0.0, 0.0, 0.1853], ["N", 0.1667, 0.3333, 0.1853], ["N", 0.3333, 0.6667, 0.1853], ["N", 0.3333, 0.1667, 0.1853], ["N", 0.5, 0.5, 0.1853], ["N", 0.6667, 0.8333, 0.1853], ["N", 0.5, 0.0, 0.1853], ["N", 0.6667, 0.3333, 0.1853], ["N", 0.8333, 0.6667, 0.1853], ["N", 0.8333, 0.1667, 0.1853], ["Ga", 0.0, 0.5, 0.2283], ["Ga", 0.1667, 0.8333, 0.2283], ["Ga", 0.0, 0.0, 0.2283], ["Ga", 0.1667, 0.3333, 0.2283], ["Ga", 0.3333, 0.6667, 0.2283], ["Ga", 0.3333, 0.1667, 0.2283], ["Ga", 0.5, 0.5, 0.2283], ["Ga", 0.6667, 0.8333, 0.2283], ["Ga", 0.5, 0.0, 0.2283], ["Ga", 0.6667, 0.3333, 0.2283], ["Ga", 0.8333, 0.6667, 0.2283], ["Ga", 0.8333, 0.1667, 0.2283], ["N", 0.1667, 0.6667, 0.2423], ["N", 0.3333, 1.0, 0.2423], ["N", 0.1667, 0.1667, 0.2423], ["N", 0.3333, 0.5, 0.2423], ["N", 0.5, 0.8333, 0.2423], ["N", 0.5, 0.3333, 0.2423], ["N", 0.6667, 0.6667, 0.2423], ["N", 0.8333, 1.0, 0.2423], ["N", 0.6667, 0.1667, 0.2423], ["N", 0.8333, 0.5, 0.2423], ["N", 0.0, 0.8333, 0.2423], ["N", 1.0, 0.3333, 0.2423], ["H", 0.3333, 1.0, 0.2647], ["H", 0.1667, 0.1667, 0.2647], ["H", 0.3333, 0.5, 0.2647], ["H", 0.5, 0.8333, 0.2647], ["H", 0.6667, 0.6667, 0.2647], ["H", 0.6667, 0.1667, 0.2647], ["H", 0.8333, 0.5, 0.2647], ["H", 0.0, 0.8333, 0.2647], ["H", 1.0, 0.3333, 0.2647], ["Dy", 0.9125, 0.7288, 0.8037], ["O", 0.169, 0.0035, 0.9067], ["O", 0.8305, 0.3366, 0.906], ["O", 0.9473, 0.9981, 0.727], ["Dy", 0.9407, 0.842, 0.6951], ["Dy", 0.8092, 0.1636, 0.8736], ["O", 0.9842, 0.3327, 0.7814], ["O", 0.689, 0.3437, 0.9587], ["Mg", 0.7661, 0.9208, 0.8259], ["O", 0.3368, 0.1502, 0.6577], ["O", 0.2981, 0.6765, 0.8575], ["O", 0.8594, 0.8208, 0.845], ["O", 0.6402, 0.758, 0.7189], ["O", 0.0058, 0.6259, 0.7764], ["Dy", 0.3451, 0.0063, 0.9321], ["O", 0.7552, 0.746, 0.777], ["O", 0.1133, 0.2931, 0.7114], ["O", 0.1972, 0.1379, 0.8439], ["O", 0.8437, 0.1723, 0.6623], ["Dy", 0.8148, 0.4586, 0.8628], ["O", 0.8588, 0.8585, 0.9104], ["O", 0.1686, 0.8429, 0.9602], ["O", 0.7137, 0.1035, 0.7529], ["O", 0.354, 0.8339, 0.9096], ["Mg", 0.6698, 0.1707, 0.9348], ["O", 0.2794, 0.6517, 0.7856], ["O", 0.7804, 0.3381, 0.7209], ["Dy", 0.8621, 0.4958, 0.6847], ["O", 0.4977, 0.9799, 0.6595], ["Dy", 0.761, 0.9217, 0.7522], ["Dy", 0.3908, 0.2242, 0.87], ["O", 0.5765, 0.7505, 0.8359], ["O", 0.7333, 0.5441, 0.8299], ["O", 0.4499, 0.1365, 0.797], ["Mg", 0.4945, 0.3113, 0.6775], ["O", 0.5362, 0.1732, 0.6981], ["Mg", 0.005, 0.8346, 0.9349], ["Dy", 0.166, 0.1703, 0.9346], ["O", 0.4533, 0.4465, 0.8473], ["O", 0.1916, 0.4975, 0.9131], ["O", 0.6813, 0.3465, 0.657], ["O", 0.8547, 0.0466, 0.7935], ["O", 0.8445, 0.6697, 0.9585], ["Mg", 0.8623, 0.508, 0.7479], ["Dy", 0.9947, 0.3345, 0.9335], ["Dy", 0.6363, 0.6212, 0.6803], ["O", 0.9863, 0.1579, 0.908], ["O", 0.699, 0.5233, 0.9035], ["Dy", 0.2196, 0.6979, 0.7423], ["O", 0.5131, 0.0126, 0.9602], ["O", 0.1256, 0.8704, 0.7155], ["O", 0.0397, 0.5188, 0.7193], ["O", 0.0118, 0.6398, 0.8414], ["O", 0.3296, 0.5996, 0.7186], ["O", 0.5054, 0.1812, 0.9088], ["Dy", 0.5056, 0.8414, 0.8721], ["Mg", 0.3408, 0.5059, 0.9401], ["Dy", 0.7756, 0.1992, 0.7978], ["Dy", 0.1781, 0.7745, 0.8699], ["Dy", 0.3296, 0.0056, 0.6911], ["O", 0.1602, 0.3262, 0.6543], ["Mg", 0.6454, 0.6055, 0.7442], ["O", 0.8824, 0.3348, 0.8392], ["O", 0.0238, 0.5202, 0.656], ["Mg", 0.5098, 0.0848, 0.8327], ["O", 0.397, 0.8898, 0.7225], ["O", 0.3364, 0.1609, 0.7299], ["Mg", 0.6646, 0.1651, 0.6709], ["O", 0.4836, 0.4619, 0.655], ["O", 0.1762, 0.3442, 0.9613], ["Dy", 0.4884, 0.8035, 0.6906], ["Dy", 0.9396, 0.2863, 0.7342], ["O", 0.3385, 0.6711, 0.6575], ["Dy", 0.1809, 0.669, 0.9371], ["Dy", 0.5605, 0.374, 0.8051], ["Dy", 0.5679, 0.1877, 0.7426], ["O", 0.8161, 0.624, 0.7195], ["O", 0.0227, 0.6781, 0.9087], ["Dy", 0.409, 0.5859, 0.8058], ["O", 0.3308, 0.9815, 0.8518], ["O", 0.5899, 0.2742, 0.8489], ["Dy", 0.2929, 0.4811, 0.8724], ["O", 0.5063, 0.5149, 0.9599], ["O", 0.3449, 0.1792, 0.9602], ["Mg", 0.0212, 0.1672, 0.6752], ["O", 0.9205, 0.0935, 0.8488], ["O", 0.3626, 0.6792, 0.9606], ["O", 0.8404, 0.6673, 0.6593], ["O", 0.515, 0.6686, 0.8991], ["Dy", 0.0027, 0.9901, 0.8732], ["O", 0.3421, 0.342, 0.9071], ["O", 0.9963, 0.5035, 0.9604], ["Dy", 0.0776, 0.5266, 0.8093], ["Dy", 0.0782, 0.2063, 0.81], ["Mg", 0.8331, 0.004, 0.9354], ["Dy", 0.1382, 0.0285, 0.7504], ["Dy", 0.3266, 0.3681, 0.735], ["O", 0.2016, 0.4247, 0.8279], ["Dy", 0.6571, 0.6374, 0.8612], ["O", 0.9982, 0.9977, 0.9599], ["O", 0.2004, 0.2302, 0.7727], ["O", 0.6518, 0.8068, 0.6592], ["Mg", 0.2596, 0.0378, 0.8155], ["Mg", 0.517, 0.856, 0.9395], ["O", 0.483, 0.4866, 0.7748], ["Dy", 0.1789, 0.492, 0.6818], ["O", 0.6447, 0.0279, 0.8403], ["O", 0.5294, 0.448, 0.7134], ["O", 0.6735, 0.8487, 0.9597], ["O", 0.6641, 0.0013, 0.9085], ["Dy", 0.5277, 0.3563, 0.9335], ["O", 0.0966, 0.9311, 0.7938], ["O", 0.8281, 0.1619, 0.9593], ["Dy", 0.6836, 0.6911, 0.9322], ["O", 0.7115, 0.3604, 0.777], ["O", 0.0064, 0.9949, 0.6597], ["Mg", 0.8511, 0.518, 0.9333]]}, "structure_after_r2scan": {"lattice_angstrom": [[9.567, 5.524, 0.0], [-9.567, 5.524, 0.0], [0.0, 0.0, 45.512]], "sites_fractional": [["Ga", 0.0008, 0.4977, 0.616], ["Ga", 0.1664, 0.8299, 0.6086], ["Ga", 0.9997, 0.9999, 0.6188], ["Ga", 0.1658, 0.33, 0.6151], ["Ga", 0.3363, 0.6644, 0.6163], ["Ga", 0.3298, 0.1616, 0.6175], ["Ga", 0.4932, 0.4898, 0.6156], ["Ga", 0.6651, 0.8279, 0.6195], ["Ga", 0.5009, 0.993, 0.6182], ["Ga", 0.6664, 0.3335, 0.6165], ["Ga", 0.83, 0.6632, 0.6182], ["Ga", 0.8351, 0.1667, 0.6204], ["N", 0.1686, 0.6642, 0.6015], ["N", 0.3355, 0.9963, 0.6025], ["N", 0.1649, 0.161, 0.6022], ["N", 0.3319, 0.4976, 0.6015], ["N", 0.5021, 0.83, 0.6025], ["N", 0.4975, 0.3255, 0.6017], ["N", 0.6645, 0.6615, 0.6032], ["N", 0.8312, 0.9975, 0.6045], ["N", 0.667, 0.1644, 0.6042], ["N", 0.8341, 0.5007, 0.6027], ["N", 0.9977, 0.8309, 0.6036], ["N", 0.9963, 0.33, 0.6021], ["Ga", 0.1672, 0.6644, 0.5585], ["Ga", 0.3363, 0.0021, 0.5591], ["Ga", 0.1664, 0.1657, 0.5598], ["Ga", 0.3333, 0.4997, 0.5592], ["Ga", 0.5011, 0.8332, 0.56], ["Ga", 0.4999, 0.3324, 0.5595], ["Ga", 0.6661, 0.6665, 0.5603], ["Ga", 0.8323, 0.0001, 0.5611], ["Ga", 0.6677, 0.1665, 0.5608], ["Ga", 0.8331, 0.5002, 0.5599], ["Ga", 0.9973, 0.8333, 0.5594], ["Ga", 0.9985, 0.3318, 0.5598], ["N", 0.0, 0.5, 0.5454], ["N", 0.1667, 0.8333, 0.5454], ["N", 0.0, 0.0, 0.5454], ["N", 0.1667, 0.3333, 0.5454], ["N", 0.3333, 0.6667, 0.5454], ["N", 0.3333, 0.1667, 0.5454], ["N", 0.5, 0.5, 0.5454], ["N", 0.6667, 0.8333, 0.5454], ["N", 0.5, 0.0, 0.5454], ["N", 0.6667, 0.3333, 0.5454], ["N", 0.8333, 0.6667, 0.5454], ["N", 0.8333, 0.1667, 0.5454], ["Ga", 0.0, 0.5, 0.5024], ["Ga", 0.1667, 0.8333, 0.5024], ["Ga", 0.0, 0.0, 0.5024], ["Ga", 0.1667, 0.3333, 0.5024], ["Ga", 0.3333, 0.6667, 0.5024], ["Ga", 0.3333, 0.1667, 0.5024], ["Ga", 0.5, 0.5, 0.5024], ["Ga", 0.6667, 0.8333, 0.5024], ["Ga", 0.5, 0.0, 0.5024], ["Ga", 0.6667, 0.3333, 0.5024], ["Ga", 0.8333, 0.6667, 0.5024], ["Ga", 0.8333, 0.1667, 0.5024], ["N", 0.1667, 0.6667, 0.4883], ["N", 0.3333, 1.0, 0.4883], ["N", 0.1667, 0.1667, 0.4883], ["N", 0.3333, 0.5, 0.4883], ["N", 0.5, 0.8333, 0.4883], ["N", 0.5, 0.3333, 0.4883], ["N", 0.6667, 0.6667, 0.4883], ["N", 0.8333, 1.0, 0.4883], ["N", 0.6667, 0.1667, 0.4883], ["N", 0.8333, 0.5, 0.4883], ["N", 0.0, 0.8333, 0.4883], ["N", 1.0, 0.3333, 0.4883], ["Ga", 0.1667, 0.6667, 0.4453], ["Ga", 0.3333, 1.0, 0.4453], ["Ga", 0.1667, 0.1667, 0.4453], ["Ga", 0.3333, 0.5, 0.4453], ["Ga", 0.5, 0.8333, 0.4453], ["Ga", 0.5, 0.3333, 0.4453], ["Ga", 0.6667, 0.6667, 0.4453], ["Ga", 0.8333, 1.0, 0.4453], ["Ga", 0.6667, 0.1667, 0.4453], ["Ga", 0.8333, 0.5, 0.4453], ["Ga", 0.0, 0.8333, 0.4453], ["Ga", 1.0, 0.3333, 0.4453], ["N", 0.0, 0.5, 0.4312], ["N", 0.1667, 0.8333, 0.4312], ["N", 0.0, 0.0, 0.4312], ["N", 0.1667, 0.3333, 0.4312], ["N", 0.3333, 0.6667, 0.4312], ["N", 0.3333, 0.1667, 0.4312], ["N", 0.5, 0.5, 0.4312], ["N", 0.6667, 0.8333, 0.4312], ["N", 0.5, 0.0, 0.4312], ["N", 0.6667, 0.3333, 0.4312], ["N", 0.8333, 0.6667, 0.4312], ["N", 0.8333, 0.1667, 0.4312], ["Ga", 0.0, 0.5, 0.3882], ["Ga", 0.1667, 0.8333, 0.3882], ["Ga", 0.0, 0.0, 0.3882], ["Ga", 0.1667, 0.3333, 0.3882], ["Ga", 0.3333, 0.6667, 0.3882], ["Ga", 0.3333, 0.1667, 0.3882], ["Ga", 0.5, 0.5, 0.3882], ["Ga", 0.6667, 0.8333, 0.3882], ["Ga", 0.5, 0.0, 0.3882], ["Ga", 0.6667, 0.3333, 0.3882], ["Ga", 0.8333, 0.6667, 0.3882], ["Ga", 0.8333, 0.1667, 0.3882], ["N", 0.1667, 0.6667, 0.3742], ["N", 0.3333, 1.0, 0.3742], ["N", 0.1667, 0.1667, 0.3742], ["N", 0.3333, 0.5, 0.3742], ["N", 0.5, 0.8333, 0.3742], ["N", 0.5, 0.3333, 0.3742], ["N", 0.6667, 0.6667, 0.3742], ["N", 0.8333, 1.0, 0.3742], ["N", 0.6667, 0.1667, 0.3742], ["N", 0.8333, 0.5, 0.3742], ["N", 0.0, 0.8333, 0.3742], ["N", 1.0, 0.3333, 0.3742], ["H", 0.3333, 1.0, 0.3518], ["H", 0.1667, 0.1667, 0.3518], ["H", 0.3333, 0.5, 0.3518], ["H", 0.5, 0.8333, 0.3518], ["H", 0.6667, 0.6667, 0.3518], ["H", 0.6667, 0.1667, 0.3518], ["H", 0.8333, 0.5, 0.3518], ["H", 0.0, 0.8333, 0.3518], ["H", 1.0, 0.3333, 0.3518], ["Ga", 0.9986, 0.5021, 0.0006], ["Ga", 0.1662, 0.8379, 0.0002], ["Ga", 0.998, 0.0001, 0.9993], ["Ga", 0.1668, 0.3362, 0.0014], ["Ga", 0.3391, 0.6719, 0.0005], ["Ga", 0.3352, 0.1709, 0.0006], ["Ga", 0.5014, 0.5051, 0.0005], ["Ga", 0.6685, 0.8395, 0.9997], ["Ga", 0.5028, 0.0052, 0.0], ["Ga", 0.6716, 0.3372, 0.9992], ["Ga", 0.8359, 0.6697, 0.9988], ["Ga", 0.8317, 0.167, 0.9992], ["N", 0.1689, 0.67, 0.0133], ["N", 0.3347, 0.0034, 0.0139], ["N", 0.1664, 0.1678, 0.0138], ["N", 0.3345, 0.5031, 0.0145], ["N", 0.5028, 0.8388, 0.0143], ["N", 0.5037, 0.338, 0.0134], ["N", 0.6695, 0.6717, 0.0133], ["N", 0.8346, 0.0034, 0.0141], ["N", 0.6684, 0.1708, 0.0141], ["N", 0.8341, 0.5041, 0.0141], ["N", 0.9996, 0.8354, 0.014], ["N", 0.9986, 0.3348, 0.0139], ["Ga", 0.167, 0.6672, 0.0567], ["Ga", 0.3337, 0.0003, 0.0569], ["Ga", 0.1663, 0.1662, 0.0569], ["Ga", 0.3336, 0.5005, 0.0573], ["Ga", 0.5008, 0.8344, 0.0571], ["Ga", 0.501, 0.334, 0.0567], ["Ga", 0.6677, 0.6678, 0.0566], ["Ga", 0.8336, 0.0006, 0.0568], ["Ga", 0.6671, 0.1673, 0.0568], ["Ga", 0.8331, 0.5007, 0.0569], ["Ga", 0.9996, 0.8334, 0.0568], ["Ga", 0.9992, 0.3331, 0.0569], ["N", 0.0, 0.5, 0.0711], ["N", 0.1667, 0.8333, 0.0711], ["N", 0.0, 0.0, 0.0711], ["N", 0.1667, 0.3333, 0.0711], ["N", 0.3333, 0.6667, 0.0711], ["N", 0.3333, 0.1667, 0.0711], ["N", 0.5, 0.5, 0.0711], ["N", 0.6667, 0.8333, 0.0711], ["N", 0.5, 0.0, 0.0711], ["N", 0.6667, 0.3333, 0.0711], ["N", 0.8333, 0.6667, 0.0711], ["N", 0.8333, 0.1667, 0.0711], ["Ga", 0.0, 0.5, 0.1141], ["Ga", 0.1667, 0.8333, 0.1141], ["Ga", 0.0, 0.0, 0.1141], ["Ga", 0.1667, 0.3333, 0.1141], ["Ga", 0.3333, 0.6667, 0.1141], ["Ga", 0.3333, 0.1667, 0.1141], ["Ga", 0.5, 0.5, 0.1141], ["Ga", 0.6667, 0.8333, 0.1141], ["Ga", 0.5, 0.0, 0.1141], ["Ga", 0.6667, 0.3333, 0.1141], ["Ga", 0.8333, 0.6667, 0.1141], ["Ga", 0.8333, 0.1667, 0.1141], ["N", 0.1667, 0.6667, 0.1282], ["N", 0.3333, 1.0, 0.1282], ["N", 0.1667, 0.1667, 0.1282], ["N", 0.3333, 0.5, 0.1282], ["N", 0.5, 0.8333, 0.1282], ["N", 0.5, 0.3333, 0.1282], ["N", 0.6667, 0.6667, 0.1282], ["N", 0.8333, 1.0, 0.1282], ["N", 0.6667, 0.1667, 0.1282], ["N", 0.8333, 0.5, 0.1282], ["N", 0.0, 0.8333, 0.1282], ["N", 1.0, 0.3333, 0.1282], ["Ga", 0.1667, 0.6667, 0.1712], ["Ga", 0.3333, 1.0, 0.1712], ["Ga", 0.1667, 0.1667, 0.1712], ["Ga", 0.3333, 0.5, 0.1712], ["Ga", 0.5, 0.8333, 0.1712], ["Ga", 0.5, 0.3333, 0.1712], ["Ga", 0.6667, 0.6667, 0.1712], ["Ga", 0.8333, 1.0, 0.1712], ["Ga", 0.6667, 0.1667, 0.1712], ["Ga", 0.8333, 0.5, 0.1712], ["Ga", 0.0, 0.8333, 0.1712], ["Ga", 1.0, 0.3333, 0.1712], ["N", 0.0, 0.5, 0.1853], ["N", 0.1667, 0.8333, 0.1853], ["N", 0.0, 0.0, 0.1853], ["N", 0.1667, 0.3333, 0.1853], ["N", 0.3333, 0.6667, 0.1853], ["N", 0.3333, 0.1667, 0.1853], ["N", 0.5, 0.5, 0.1853], ["N", 0.6667, 0.8333, 0.1853], ["N", 0.5, 0.0, 0.1853], ["N", 0.6667, 0.3333, 0.1853], ["N", 0.8333, 0.6667, 0.1853], ["N", 0.8333, 0.1667, 0.1853], ["Ga", 0.0, 0.5, 0.2283], ["Ga", 0.1667, 0.8333, 0.2283], ["Ga", 0.0, 0.0, 0.2283], ["Ga", 0.1667, 0.3333, 0.2283], ["Ga", 0.3333, 0.6667, 0.2283], ["Ga", 0.3333, 0.1667, 0.2283], ["Ga", 0.5, 0.5, 0.2283], ["Ga", 0.6667, 0.8333, 0.2283], ["Ga", 0.5, 0.0, 0.2283], ["Ga", 0.6667, 0.3333, 0.2283], ["Ga", 0.8333, 0.6667, 0.2283], ["Ga", 0.8333, 0.1667, 0.2283], ["N", 0.1667, 0.6667, 0.2423], ["N", 0.3333, 1.0, 0.2423], ["N", 0.1667, 0.1667, 0.2423], ["N", 0.3333, 0.5, 0.2423], ["N", 0.5, 0.8333, 0.2423], ["N", 0.5, 0.3333, 0.2423], ["N", 0.6667, 0.6667, 0.2423], ["N", 0.8333, 1.0, 0.2423], ["N", 0.6667, 0.1667, 0.2423], ["N", 0.8333, 0.5, 0.2423], ["N", 0.0, 0.8333, 0.2423], ["N", 1.0, 0.3333, 0.2423], ["H", 0.3333, 1.0, 0.2647], ["H", 0.1667, 0.1667, 0.2647], ["H", 0.3333, 0.5, 0.2647], ["H", 0.5, 0.8333, 0.2647], ["H", 0.6667, 0.6667, 0.2647], ["H", 0.6667, 0.1667, 0.2647], ["H", 0.8333, 0.5, 0.2647], ["H", 0.0, 0.8333, 0.2647], ["H", 1.0, 0.3333, 0.2647], ["Dy", 0.9184, 0.737, 0.8026], ["O", 0.1606, 0.0012, 0.9062], ["O", 0.8255, 0.3389, 0.9055], ["O", 0.9051, 0.0278, 0.7248], ["Dy", 0.8918, 0.8499, 0.6946], ["Dy", 0.8013, 0.1678, 0.8719], ["O", 0.9723, 0.3459, 0.7804], ["O", 0.6835, 0.3424, 0.9583], ["Mg", 0.7775, 0.9165, 0.8205], ["O", 0.3268, 0.1378, 0.6568], ["O", 0.3024, 0.691, 0.8556], ["O", 0.8718, 0.8297, 0.8434], ["O", 0.6376, 0.7596, 0.7191], ["O", 0.0159, 0.6384, 0.7748], ["Dy", 0.3397, 0.0079, 0.9314], ["O", 0.7549, 0.7715, 0.7793], ["O", 0.1087, 0.2944, 0.7118], ["O", 0.1926, 0.1569, 0.8431], ["O", 0.8377, 0.1758, 0.6618], ["Dy", 0.8215, 0.4721, 0.8634], ["O", 0.8457, 0.8528, 0.9075], ["O", 0.162, 0.8429, 0.9594], ["O", 0.6795, 0.1072, 0.7546], ["O", 0.3468, 0.8365, 0.9081], ["Mg", 0.6661, 0.1708, 0.9344], ["O", 0.2833, 0.6517, 0.7853], ["O", 0.7723, 0.3353, 0.7191], ["Dy", 0.8579, 0.501, 0.6845], ["O", 0.5095, 0.9801, 0.6583], ["Dy", 0.7266, 0.9299, 0.7528], ["Dy", 0.3884, 0.2371, 0.8692], ["O", 0.587, 0.7654, 0.8359], ["O", 0.7397, 0.5587, 0.8307], ["O", 0.4467, 0.1596, 0.7965], ["Mg", 0.4837, 0.2983, 0.6767], ["O", 0.5145, 0.1578, 0.6992], ["Mg", 0.9969, 0.8336, 0.9333], ["Dy", 0.1602, 0.1698, 0.934], ["O", 0.4588, 0.464, 0.847], ["O", 0.1856, 0.4998, 0.9123], ["O", 0.6744, 0.3434, 0.6575], ["O", 0.8489, 0.0648, 0.7908], ["O", 0.8385, 0.6696, 0.9578], ["Mg", 0.867, 0.5134, 0.7474], ["Dy", 0.9893, 0.3346, 0.9325], ["Dy", 0.6191, 0.6042, 0.6825], ["O", 0.9814, 0.1577, 0.9068], ["O", 0.691, 0.5237, 0.9035], ["Dy", 0.2125, 0.6797, 0.7426], ["O", 0.5077, 0.0123, 0.9593], ["O", 0.0815, 0.8973, 0.7143], ["O", 0.0312, 0.5137, 0.7186], ["O", 0.015, 0.6506, 0.84], ["O", 0.3274, 0.5852, 0.7184], ["O", 0.4951, 0.1828, 0.9073], ["Dy", 0.5093, 0.8535, 0.8706], ["Mg", 0.3324, 0.5044, 0.94], ["Dy", 0.763, 0.2106, 0.7977], ["Dy", 0.1791, 0.7867, 0.8691], ["Dy", 0.2946, 0.0043, 0.695], ["O", 0.1511, 0.3236, 0.6541], ["Mg", 0.6492, 0.6161, 0.747], ["O", 0.8842, 0.3445, 0.839], ["O", 0.02, 0.5238, 0.6556], ["Mg", 0.4978, 0.0964, 0.8321], ["O", 0.3463, 0.8557, 0.7159], ["O", 0.3114, 0.1582, 0.7307], ["Mg", 0.6589, 0.1658, 0.6739], ["O", 0.4746, 0.4518, 0.6549], ["O", 0.1692, 0.3429, 0.9607], ["Dy", 0.4791, 0.8045, 0.6877], ["Dy", 0.9257, 0.2747, 0.7343], ["O", 0.3343, 0.6627, 0.6565], ["Dy", 0.1739, 0.6703, 0.936], ["Dy", 0.5646, 0.3916, 0.8067], ["Dy", 0.5575, 0.2238, 0.7423], ["O", 0.8045, 0.6233, 0.7198], ["O", 0.0143, 0.6743, 0.9067], ["Dy", 0.4132, 0.594, 0.8079], ["O", 0.3156, 0.9942, 0.8496], ["O", 0.59, 0.2872, 0.8486], ["Dy", 0.2988, 0.497, 0.8728], ["O", 0.4989, 0.5144, 0.9595], ["O", 0.3394, 0.1795, 0.9596], ["Mg", 0.0105, 0.1679, 0.6761], ["O", 0.9058, 0.0891, 0.847], ["O", 0.3562, 0.6798, 0.9597], ["O", 0.8246, 0.6639, 0.6597], ["O", 0.5115, 0.6769, 0.8984], ["Dy", 0.0019, 0.9998, 0.8722], ["O", 0.3368, 0.3459, 0.9067], ["O", 0.992, 0.5034, 0.9597], ["Dy", 0.0799, 0.5362, 0.8094], ["Dy", 0.0688, 0.2219, 0.8111], ["Mg", 0.8262, 0.0039, 0.9338], ["Dy", 0.1016, 0.0469, 0.7489], ["Dy", 0.3217, 0.3806, 0.7362], ["O", 0.2015, 0.4363, 0.8285], ["Dy", 0.6701, 0.6568, 0.8624], ["O", 0.9903, 0.9952, 0.9587], ["O", 0.1873, 0.248, 0.7729], ["O", 0.65, 0.7971, 0.6596], ["Mg", 0.2506, 0.0587, 0.8128], ["Mg", 0.5106, 0.8553, 0.938], ["O", 0.4852, 0.4986, 0.7754], ["Dy", 0.1702, 0.4883, 0.6818], ["O", 0.6327, 0.0428, 0.8398], ["O", 0.523, 0.429, 0.7156], ["O", 0.6682, 0.8508, 0.9589], ["O", 0.6591, 0.0057, 0.9074], ["Dy", 0.5225, 0.3564, 0.9332], ["O", 0.0843, 0.9479, 0.7915], ["O", 0.8246, 0.1622, 0.9585], ["Dy", 0.6754, 0.6901, 0.9322], ["O", 0.7147, 0.3864, 0.7765], ["O", 0.9911, 0.996, 0.6591], ["Mg", 0.8439, 0.5159, 0.9333]]}, "definitions": "The barrier for holes is the channel's valence edge less the insulator's, and that for electrons is the insulator's conduction edge less the channel's. By our own rule, the glass's valence edge passes over one filled level for every 20 anions, which in oxides usually puts it 0.2 to 0.7 eV under the highest, and with nitrogen can put it further. Its conduction edge passes over up to as many empty levels that are spread over fewer than ten atoms.", "run_times": ["r²SCAN and HSE06 on the channel's crystal in our DFT code (4 atoms): 11 s on 16 vCPUs (Intel Xeon).", "melt, quench and vibrations of the glass with PET-MAD, 6 runs (101 atoms): 882 to 2,712 s each on 4 vCPUs (AMD EPYC, Intel Xeon).", "r²SCAN relaxation of the glass in our DFT code, 6 runs (101 atoms): 106 to 504 s each on 16 vCPUs (AMD EPYC, Intel Xeon).", "levels of the glass in our DFT code, once with HSE06 and twice with dielectric-dependent PBE0, 6 runs (101 atoms): 203 to 520 s each on 16 vCPUs (AMD EPYC, Intel Xeon).", "melt and quench of the insulator on the channel with PET-MAD, 10 runs (285 atoms): 888 to 1,859 s each on 16 vCPUs (AMD EPYC, Intel Xeon).", "r²SCAN relaxation of the stack in our DFT code, 10 runs (375 atoms): 327 to 2,000 s each on 16 vCPUs (AMD EPYC, Intel Xeon)."]}